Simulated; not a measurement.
{"formula": "ScTiCu4Al2", "space_group": "I4_1/amd", "property": "plasma frequency and Fermi velocity", "method": {"name": "r²SCAN", "program": "The DFT code and BoltzTraP2 26.3.1", "known_error": "In our tests on 28 metals, its plasma frequencies missed the measured ones by 13% in the median and were mostly too high, most of all in the magnets Fe and FeSn, at 1.7 and 2.6 times the measured."}, "notes": ["BoltzTraP2 interpolated the bands from 100 irreducible k-points. The sums over the Fermi surface are at 300 K, without spin–orbit coupling. The plasma frequency is Drude's, unscreened. All electrons are taken to have one mean free path λ, which isn't calculated. Correlations that make electrons heavier are left out."], "values": {"plasma_frequency_eV": 4.22, "rms_fermi_velocity_1e5_m_per_s": 5.96, "resistivity_times_mean_free_path_1e-16_ohm_m2": 17.2, "lowest_plasma_frequency_eV": 4.12, "highest_plasma_frequency_eV": 4.27, "resistivity_times_mean_free_path_along_best_axis_1e-16_ohm_m2": 16.6, "resistivity_times_mean_free_path_along_worst_axis_1e-16_ohm_m2": 18.5}, "structure": {"origin_choice": 2, "cell": {"a": 6.059, "c": 12.165}, "sites": [["Sc", "4a", 0, 0.75, 0.125], ["Ti", "4b", 0, 0.25, 0.375], ["Cu", "16f", 0.2655, 0, 0], ["Al", "8e", 0, 0.25, 0.1217]], "relaxed_in": "r²SCAN", "starting_structure": "a calculated one from the Open Quantum Materials Database"}, "ground_state": {"method": "r²SCAN", "program": "dft", "energy_above_hull_meV_per_atom": 0, "magnetic_order": "none"}, "notes_on_the_results": {"notes": ["The plasma frequency is 4.27 eV in the ab plane and 4.12 along c, with a root mean square of 4.22. On their own k-mesh, these sums have 0.27 states per eV and atom at the Fermi level.", "The resistivity times λ is 16.6 × 10⁻¹⁶ Ω m² in the ab plane and 18.5 along c, with a harmonic mean of 17.2."]}, "run_times": {"this_property": ["r²SCAN single point with band energies, 3 runs (16 atoms, 200 k-points): from 11 s (bands at 46 k-points) to 36 s (bands at 320 k-points) on 16 vCPUs (AMD EPYC), summing to 60 s.", "BoltzTraP2, band interpolation and Boltzmann transport, 2 runs (16 atoms, 6 bands): 5 s (100 irreducible k-points) and 7 s (46 irreducible k-points) on 4 vCPUs (AMD EPYC).", "Together these used 17 vCPU-minutes."]}}